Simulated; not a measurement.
{"formula": "Ta2Ni3Rh3", "space_group": "Pmmm", "property": "electric field gradients and quadrupole couplings", "method": {"name": "r²SCAN", "program": "our DFT code", "known_error": "In our tests on 74 crystals, 83 quadrupole couplings of various elements lay typically 10% from the measured ones, and within 25% four times in five, though small ones can be far off."}, "notes": ["The gradients are for atoms at rest. Vzz is the tensor's principal value of largest size. A coupling is the size of eQVzz/h, for the isotope's tabulated quadrupole moment Q (Stone, IAEA, INDC(NDS)-0833, 2021). A site's number counts its element's sites in the structure's order.", "Spin–orbit coupling is left out, which can move the gradients at and beside Ta. In our tests it moved some heavy elements' by next to nothing, and Bi's in Bi₂Se₃ by over half."], "caution": "Some of these results are doubtful; see the notes after them.", "values": {"sites": {"Ta": {"Vzz_1e21_V_per_m2": 1.72, "asymmetry": 0.62, "isotope": "181Ta", "quadrupole_coupling_size_MHz": 132, "highest_NQR_line_MHz": 27.0}, "Ni1": {"Vzz_1e21_V_per_m2": -3.13, "asymmetry": 0.24, "Vzz_axis": "along a", "isotope": "61Ni", "quadrupole_coupling_size_MHz": 12.2, "highest_NQR_line_MHz": 6.18}, "Ni2": {"Vzz_1e21_V_per_m2": -2.59, "asymmetry": 0.06, "Vzz_axis": "along c", "isotope": "61Ni", "quadrupole_coupling_size_MHz": 10.1, "highest_NQR_line_MHz": 5.08}, "Rh1": {"Vzz_1e21_V_per_m2": -6.36, "asymmetry": 0.02}, "Rh2": {"Vzz_1e21_V_per_m2": -5.75, "asymmetry": 0.75}, "Rh3": {"Vzz_1e21_V_per_m2": -5.5, "asymmetry": 0.84}}}, "structure": {"cell": {"a": 3.793, "b": 3.799, "c": 7.378}, "sites": [["Ta", "2q", 0, 0, 0.2475], ["Ni", "1e", 0, 0.5, 0], ["Ni", "2t", 0.5, 0.5, 0.2463], ["Rh", "1b", 0.5, 0, 0], ["Rh", "1d", 0.5, 0, 0.5], ["Rh", "1g", 0, 0.5, 0.5]], "relaxed_in": "r²SCAN", "starting_structure": "a calculated one from the Alexandria database"}, "ground_state": {"method": "r²SCAN", "program": "our DFT code", "energy_above_hull_meV_per_atom": 5, "magnetic_order": "none"}, "notes_on_the_results": {"notes": ["By Löwdin's projections, Ni1's d orbitals hold 8.82 electrons, and dxy + dx²−y² − (dxz + dyz)/2 − dz² is −0.05, with z along the axis of Vzz; Ni2's d orbitals hold 8.81 electrons, and dxy + dx²−y² − (dxz + dyz)/2 − dz² is −0.04, with z along the axis of Vzz. These counts move charge from anions to cations, so they compare only between sites with like neighbours, and to about 0.03 electron. A positive imbalance makes Vzz more positive, but uneven p orbitals, which aren't counted, often outweigh it.", "The gradient at Ni1 and Ni2 is less sure than the known error says. In our repeats of gradients over 0.3 × 10²¹ V/m² that passed our other checks, our DFT code's and VASP's sizes differed by over a quarter at 17 of 48 sites of Ni and 12 of 44 of Ir, against 4% of all others.", "At Ta, Rh1, Rh2 and Rh3, a coarser mesh of k-points may change the gradient by up to a quarter, or by 0.04 × 10²¹ V/m² where it is small.", "Where the asymmetry is near 1, Vzz's sign and axis say little."]}, "run_times": {"this_property": ["Our DFT code, r²SCAN single point with electric field gradients, 2 runs (8 atoms): 20 s (1,728 k-points) and 37 s (3,600 k-points) on 16 vCPUs (AMD EPYC).", "Our DFT code, r²SCAN single point (8 atoms, 810 k-points): 43 s on 4 vCPUs (AMD EPYC).", "Together these used 18 vCPU-minutes."]}}